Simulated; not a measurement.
{"formula": "Cu3VTeS3", "space_group": "R3m", "property": "large polarons", "method": {"name": "r²SCAN, by Fröhlich's model and Feynman's solution of it, from the band masses, the Born charges and the vibrations at Γ", "program": "dft", "known_error": "In our tests on six simple semiconductors and halides, the electrons' coupling lay within 20% of the value that follows from measurements in five (listed by Devreese, arXiv:cond-mat/0004497) and was half of it in CuCl (whose measured phonon we took from memory), and holes, edges of d or f bands and compounds of Pb, Bi or Po weren't tested."}, "notes": ["Spin–orbit coupling is left out. Where the edge is made of the p, d or f levels of Te, it can change a mass severalfold, and the other values change with the mass.", "Masses are in electron masses, at the polar phonons' energy from each band edge, and α is the Fröhlich coupling. The model leaves out short-range forces, which can trap a carrier whatever its α.", "Here k is in the reciprocal vectors of the cell that is given.", "The remaining notes are on the crystal's structure and ground state.", "r²SCAN puts Cu's and Ag's filled d levels too high, so such a compound's gap is typically 0.6 to 1.1 eV too narrow, and can close."], "caution": "Some of these results are doubtful; see the notes after them.", "values": {"electron_frohlich_coupling": 0.182, "electron_polaron_binding_meV": 6.6, "electron_polaron_mass_m_e": 1.8, "hole_frohlich_coupling": 0.107, "hole_polaron_binding_meV": 3.9, "hole_polaron_mass_m_e": 0.69, "mean_longitudinal_polar_phonon_meV": 36}, "structure": {"cell": {"a": 7.945, "c": 9.149}, "sites": [["Cu", "9b", 0.1621, 0.8379, 0], ["V", "3a", 0, 0, 0.1691], ["Te", "3a", 0, 0, 0.448], ["S", "9b", 0.1829, 0.8171, 0.7537]], "relaxed_in": "r²SCAN", "starting_structure": "a calculated one, made by putting other elements into a structure from the Materials Project or the Crystallography Open Database and relaxing it with the learned potential PET-OMat"}, "ground_state": {"method": "r²SCAN", "program": "dft", "energy_above_hull_meV_per_atom": 0, "magnetic_order": "none"}, "notes_on_the_results": {"notes": ["ε∞ is 7.78 and ε₀ is 8.20, and 1/ε∞ − 1/ε₀, as a mean over directions, is 0.00662. The longitudinal polar modes that screen most lie between 20 and 56 meV.", "Electrons, at the zone-boundary point k = (0.5, 0, 0.5): the conductivity mass is 1.8, and α uses ⟨√m⟩² = 1.9. Summed over the polar modes, α is 0.18, and with a mean phonon of 36 meV the length √(ħ/2mω) is 7.5 Å. The polaron is bound by 6.6 meV, and its mass is 1.8. Another valley, 0.10 eV further from the gap, is left out.", "Holes, at the zone-boundary point k = (0, 1, 0.5): the conductivity mass is 0.67, and α uses ⟨√m⟩² = 0.64, over 2 bands. Summed over the polar modes, α is 0.11, and with a mean phonon of 36 meV the length √(ħ/2mω) is 12.8 Å. The polaron is bound by 3.9 meV, and its mass is 0.69.", "With so narrow a calculated gap, ε∞ and a light band's mass can be far off, and the polarons' values with them."]}, "run_times": {"this_property": ["r²SCAN DFPT Γ-point phonons, permittivity and Born charges with their ground state (8 atoms, 128 k-points, 128-point k-mesh for the field's response in a reduced basis): 9.5 min on 16 vCPUs (AMD EPYC).", "r²SCAN single point with band energies, 5 runs (8 atoms, 128 k-points): from 13 s (bands at 3 k-points) to 60 s (bands at 98 k-points) on 4 vCPUs (AMD EPYC), summing to 2.5 min.", "Together these used 2.7 vCPU-hours."]}}